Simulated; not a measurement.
{"formula": "TlSn2Br6", "space_group": "C2/m", "property": "relaxed structure and formation energy", "method": {"name": "r²SCAN+rVV10", "program": "our DFT code", "known_error": "On layered crystals in our tests, it missed measured formation enthalpies by 0.08 eV per atom and volumes by 1.9% on average. Its competing phases and elements may have used any of our builds. Put on one zero, their energies agreed within 0.13 meV per atom in nine of ten, but about one magnetic run in fifty ended in another state."}, "notes": ["The values with spin–orbit coupling rest on a further run, with no atom moved. All the others leave it out. In our tests on six compounds, our DFT code and VASP differed by 0.01 eV per atom on average in the coupling's effect on the formation energy.", "The hull is built from a list of measured and predicted phases of these elements, in the same method. Most of those were relaxed by a learned potential and then loosely by DFT, which in a few left the potential's cell as it was.", "Without spin–orbit coupling, which lowers free atoms of Tl, Pb, Bi and Po, the cohesive energy is too high.", "The states at the Fermi level are averaged over about 0.1 eV.", "A label such as Br1 counts that element's sites, in the structure's order.", "The formation energy is relative to hcp Tl, grey Sn and solid Br₂.", "Our list of phases has no other structure of this formula, so none was compared."], "caution": "Some of these results are doubtful; see the notes after them.", "structure": {"cell": {"a": 13.392, "b": 5.458, "c": 10.313, "beta": 122.02}, "sites": [["Tl", "2a", 0, 0, 0], ["Sn", "4i", 0.197, 0, 0.6742], ["Br", "4i", 0.0067, 0, 0.6862], ["Br", "4i", 0.2897, 0, 0.367], ["Br", "4i", 0.3422, 0, 0.9732]], "relaxed_in": "r²SCAN+rVV10", "before_relaxation": {"source": "a calculated one from the Alexandria database", "space_group": "C2/m", "cell": {"a": 14.03, "b": 5.512, "c": 10.696, "beta": 118.26}, "sites": [["Tl", "2a", 0, 0, 0], ["Sn", "4i", 0.1821, 0, 0.6428], ["Br", "4i", 0.0133, 0, 0.6928], ["Br", "4i", 0.3051, 0, 0.4017], ["Br", "4i", 0.3356, 0, 0.9145]]}}, "values": {"formation_energy_eV_per_atom": -0.773, "energy_above_hull_meV_per_atom": 91, "cohesive_energy_eV_per_atom": 2.79, "band_gap_eV": 0.0, "states_at_fermi_level_per_eV_per_atom": 0.13, "unenhanced_sommerfeld_coefficient_mJ_per_K2_per_mol_of_atoms": 0.31, "density_g_per_cm3": 4.79, "volume_Å3_per_atom": 35.51, "magnetic_order": "none", "formation_energy_with_spin_orbit_eV_per_atom": -0.748, "band_gap_with_spin_orbit_eV": 0.0, "states_at_fermi_level_with_spin_orbit_per_eV_per_atom": 0.13, "dimensions_of_bonding": 2, "is_polar": false, "nearest_neighbours_Å": {"Sn–Br": 2.62, "Tl–Br": 3.28}, "neighbours": {"Tl": "8 Br (2 at 3.28, 4 at 3.37 and 2 at 3.72 Å)", "Sn": "5 Br (4 at 2.62 to 2.78 and 1 at 3.24 Å)", "Br1": "2 Sn at 2.62 and 3.24 Å and 1 Tl at 3.28 Å", "Br2": "2 Sn at 2.78 Å (158° apart) and 1 Tl at 3.72 Å", "Br3": "1 Sn at 2.63 Å and 2 Tl at 3.37 Å"}, "lowest_mixture_of_other_formulas": [{"formula": "SnBr2", "space_group": "Pnma", "share_of_atoms": 0.5, "formation_energy_eV_per_atom": -0.832, "structure_is_from": "the Materials Project"}, {"formula": "Tl2SnBr6", "space_group": "P2_1/c", "share_of_atoms": 0.5, "formation_energy_eV_per_atom": -0.897, "structure_is_from": "Alexandria"}], "energy_above_that_mixture_meV_per_atom": 91}, "notes_on_the_results": {"notes": ["DFT reaches this structure both by itself and after a learned potential has taken the relaxation's first steps. No distortion of lower symmetry was looked for, except any that an order of spins or orbitals brings, so the crystal may be unstable against one.", "The crystal's relaxation moved far from the starting structure.", "Through its 8 Br, Tl shares edges with 2 Tl and 4 Sn, and corners with 4 Sn. Through its 5 Br, Sn shares edges with 2 Tl and 1 Sn, and corners with 2 Tl and 2 Sn (Sn–Br–Sn 158°).", "The strongest bonds, judged by their lengths, form layers, and the shortest contact between those is Sn–Br at 3.24 Å.", "No moments survive from a start with parallel spins. The first, coarse run had moments, which died in the relaxation.", "In our runs, under 1% of the halogen-rich crystals that began from a measured structure were metals without moments. So the real crystal may distort, split its valences or take moments, and have a gap, though HSE06 seldom opened one in such a metal's own structure."]}, "run_times": {"relaxation_and_ground_state": ["The learned potential PET-MAD, first guess at the structure, which DFT may not use (9 atoms): 11 s on 4 vCPUs (Intel Xeon).", "Our DFT code, r²SCAN+rVV10 single point, 3 runs (9 atoms): from 9 s (72 k-points, light settings) to 12 s (30 k-points, spin-polarised) on 4 vCPUs (Intel Xeon), summing to 33 s.", "Our DFT code, r²SCAN+rVV10 single point (9 atoms, 72 k-points, spin-polarised, light settings): 6 s on 16 vCPUs (Intel Xeon).", "Our DFT code, r²SCAN+rVV10 relaxation, 9 runs (9 atoms): from 8 s (48 k-points, spin-polarised, 2 steps) to 61 s (120 k-points, spin-polarised, 9 steps) on 16 vCPUs (Intel Xeon), summing to 4.4 min.", "Our DFT code, r²SCAN+rVV10 single point with band energies (9 atoms, 160 k-points, bands at 222 k-points): 13 s on 16 vCPUs (Intel Xeon).", "Our DFT code, r²SCAN+rVV10 single point with density of states (9 atoms, 81 k-points, 648-point k-mesh for the density of states): 10 s on 16 vCPUs (Intel Xeon).", "Our DFT code, r²SCAN+rVV10+SOC single point with density of states (9 atoms, 81 k-points, 648-point k-mesh for the density of states): 52 s on 16 vCPUs (Intel Xeon).", "Together these used 95 vCPU-minutes."]}}